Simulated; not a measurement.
{"formula": "FeRh2Pt6", "space_group": "P4_2/mnm", "property": "magnetic ground state among collinear orders", "method": {"name": "r²SCAN", "program": "dft", "known_error": "On metals of V to Ni other than oxides and halides in our tests, it told rightly whether a magnet has a net moment or is an antiferromagnet in 82 of 96, made strong magnets' net moments 14% too large on average, and gave moments to 13 of 22 that have no magnetic order. Its competing phases and elements may have used any of our builds. Put on one zero, their energies agreed within 0.13 meV per atom in nine of ten, but about one magnetic run in fifty ended in another state."}, "notes": ["The moments are spins alone, and a site's is that within a sphere whose radius is about 0.4 of its atom's shortest bond.", "A label such as Pt1 counts that element's sites, in the structure's order.", "The values with spin–orbit coupling rest on a further run, with no atom moved and the spins started along c. All the others leave it out.", "The polarisation is averaged over about 0.1 eV.", "Moments that are too large can reverse the polarisation's sign, as they do in iron.", "r²SCAN puts the magnetic metals Cr, Fe and Co too low in energy beside many of their compounds, so one that has been made can seem unstable, most of all where that element is among its competing phases.", "In our tests r²SCAN made most magnetic metals' net moments too large, a few by over half. A weak moment can be several times too large, and even a large one may not be real."], "caution": "Some of these results are doubtful; see the notes after them.", "structure": {"cell": {"a": 8.269, "c": 3.862}, "sites": [["Fe", "2a", 0, 0, 0], ["Rh", "4f", 0.3377, 0.3377, 0], ["Pt", "4g", 0.3389, 0.6611, 0], ["Pt", "8i", 0.0011, 0.3273, 0]], "relaxed_in": "r²SCAN", "starting_structure": "a calculated one from the Alexandria database"}, "values": {"magnetic_order": "ferromagnetic", "kind_of_order_is_decided_in_this_method": true, "net_moment_μB_per_formula_unit": 5.84, "magnetisation_T": 0.52, "site_moments_μB": {"Fe": 3.51, "Rh": 0.57, "Pt1": 0.26, "Pt2": 0.21}, "spin_polarisation_at_fermi_level_percent": 12, "with_spin_orbit": {"sizes_of_spin_moments_μB": {"Fe": 3.5, "Rh": 0.49, "Pt": 0.2}, "net_spin_moment_μB_per_formula_unit": 5.48}, "without_it_on_the_same_k_points": {"sizes_of_spin_moments_μB": {"Fe": 3.53, "Rh": 0.44, "Pt": 0.18}, "net_spin_moment_μB_per_formula_unit": 5.29}, "list_of_orders": [{"order": "parallel spins", "energy_meV_per_magnetic_atom": 0}, {"order": "spins opposed in none of the Fe–Fe pairs at 3.86 Å and 1/4 at 6.16 Å", "energy_meV_per_magnetic_atom": 21}, {"order": "spins opposed in none of the Fe–Fe pairs at 3.86 Å and half at 6.16 Å", "energy_meV_per_magnetic_atom": 49}, {"order": "spins opposed in none of the Fe–Fe pairs at 3.86 Å and all at 6.16 Å", "energy_meV_per_magnetic_atom": 87}, {"order": "spins opposed in all of the Fe–Fe pairs at 3.86 Å and half at 6.16 Å", "energy_meV_per_magnetic_atom": 135}]}, "ground_state": {"method": "r²SCAN", "program": "dft", "energy_above_hull_meV_per_atom": 2}, "notes_on_the_results": {"notes": ["By their coarse meshes of k-points, the list's energies can be several meV off.", "This is the lowest state found from seven collinear starts. The list's distances and energies, per Fe, are from rougher runs with fewer k-points, on the structure relaxed from parallel spins. With the two compared states relaxed and with the full k-points, the best other state of short period (spins opposed in none of the pairs at 3.86 Å and half at 6.16 Å) lies 45 meV per Fe higher. An order that turns over less often, as with two layers up and two down, or unevenly, as with one spin in four, lies closer to parallel spins, at +17.8 meV per Fe with the full k-points, but isn't counted as the best other state. The list leaves out the state without moments, which lies at +2178."]}}